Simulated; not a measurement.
{"formula": "YAuSe2", "space_group": "Ama2", "property": "electric field gradients and quadrupole couplings", "method": {"name": "r²SCAN", "program": "dft", "known_error": "These runs use's own PAW data, which differ from the ground state's."}, "notes": ["The gradients are for atoms at rest. Vzz is the tensor's principal value of largest size. A coupling is the size of eQVzz/h, for the isotope's tabulated quadrupole moment Q (Stone, IAEA, INDC(NDS)-0833, 2021). A site's number counts its element's sites in the structure's order.", "Spin–orbit coupling is left out, which can move the gradients at and beside Au. In our tests it moved some heavy elements' by next to nothing, and Bi's in Bi₂Se₃ by over half.", "The remaining notes are on the crystal's structure and ground state.", "The gap in r²SCAN is typically 20 to 30% too narrow, by our tests."], "caution": "Some of these results are doubtful; see the notes after them.", "values": {"sites": {"Y": {"Vzz_1e21_V_per_m2": 6.83, "asymmetry": 0.37}, "Au": {"Vzz_1e21_V_per_m2": -28.7, "asymmetry": 0.64, "Vzz_axis": "towards a neighbouring Se", "isotope": "197Au", "quadrupole_coupling_size_MHz": 379, "highest_NQR_line_MHz": 202}, "Se1": {"Vzz_1e21_V_per_m2": -2.29, "asymmetry": 0.82}, "Se2": {"Vzz_1e21_V_per_m2": -28.1, "asymmetry": 0.43}}}, "structure": {"cell": {"a": 7.841, "b": 3.906, "c": 12.491}, "sites": [["Y", "4b", 0.25, 0.0133, 0], ["Au", "4a", 0, 0, 0.1959], ["Se", "4a", 0, 0, 0.4241], ["Se", "4b", 0.25, 0.1046, 0.6847]], "relaxed_in": "r²SCAN", "starting_structure": "a calculated one from the Alexandria database"}, "ground_state": {"method": "r²SCAN", "program": "dft", "energy_above_hull_meV_per_atom": 88, "magnetic_order": "none"}, "notes_on_the_results": {"notes": ["By Löwdin's projections in the DFT code, Au's d orbitals hold 9.64 electrons, and dxy + dx²−y² − (dxz + dyz)/2 − dz² is +0.16, with z along the axis of Vzz. These counts move charge from anions to cations, so they compare only between sites with like neighbours, and to about 0.03 electron. A positive imbalance makes Vzz more positive, but uneven p orbitals, which aren't counted, often outweigh it.", "The gradient at Au is less sure than the known error says. Those of linear gold(I) were 11 to 38% too small, and those of square-planar gold(III) up to 1.9 mm/s off, most of all where the measured one is near zero.", "Where the asymmetry is near 1, Vzz's sign and axis say little.", "The remaining notes are on the crystal's structure and ground state.", "Another structure of this formula, one built by analogy with a form of YAgSe₂, in space group Pnma, lies 32 meV per atom below the crystal.", "We don't give the band gap with spin–orbit coupling, which is in doubt."]}, "run_times": {"this_property": ["r²SCAN single point with electric field gradients (8 atoms, 240 k-points): 15 s on 4 vCPUs (Intel Xeon).", "r²SCAN single point (8 atoms, 240 k-points): 45 s on 4 vCPUs (Intel Xeon).", "Together these used 4.0 vCPU-minutes."]}}